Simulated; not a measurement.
{"formula": "W3Ru", "space_group": "Pm-3n", "property": "optical response and colour of a metal", "method": {"name": "r²SCAN", "program": "dft", "known_error": "In our tests on 21 metals, its reflectance near 633 nm missed the measured one by 4 percentage points in the median, but by 19 to 28 in copper, TiN and AuAl₂, and in an earlier test by 38 in VN."}, "notes": ["The spectrum is that of independent particles, without local fields or spin–orbit coupling. The free electrons' damping isn't calculated, but taken as 0.1 eV. The transitions between bands are smeared by 0.1 eV, and their lifetimes, which would smooth peaks and dips, are left out.", "A reflectance is a flat surface's at normal incidence, and the colour is that of its mirror reflection in daylight. They and ε are means over polarisations. The film is free-standing and has that mean ε, and the sunlight is AM1.5G. The sphere is far smaller than the wavelength, and a value for a range is a mean over photon energy.", "The lowest plasmon is taken as the first energy at which ε₁ rises through zero with an ε₂ under 2, or under 5 if that zero is sharp. The strongest peak of energy loss can lie far higher. Over 8 eV ε₁ often grazes zero, so the plasmon can be many eV wide, and another zero could have counted. Its energy hasn't been tested against measurement."], "values": {"unscreened_plasma_energy_of_free_electrons_eV": 4.34, "lowest_plasmon_eV": 11.72, "interband_onset_eV": null, "reflectance_percent": {"450 nm": 63, "550 nm": 61, "633 nm": 62, "650 nm": 62}, "permittivity_at_633_nm": {"ε1": -1.3, "ε2": 34}, "interband_ε2": {"0.5 eV": 215, "0.75 eV": 102, "1 eV": 57, "1.25 eV": 37, "1.5 eV": 33, "2 eV": 33, "3 eV": 24, "5 eV": 12}, "plasmonic_quality_−ε1/ε2_at_633_nm": 0.04, "colour_CIELAB": {"L*": 83, "a*": 0, "b*": -1, "C*": 1}, "sunlight_absorbed_by_an_opaque_piece_percent": 32, "daylight_through_a_10_nm_film_percent": 12, "absorption_of_a_small_sphere_in_water_um2_per_um3": {"400 to 700 nm": 8.7, "700 to 1350 nm": 3.5}, "mean_interband_ε2_from_800_to_2500_nm": 75}, "structure": {"cell": {"a": 4.98}, "sites": [["W", "6c", 0.25, 0, 0.5], ["Ru", "2a", 0, 0, 0]], "relaxed_in": "r²SCAN", "starting_structure": "a calculated one from the Alexandria database"}, "ground_state": {"method": "r²SCAN", "program": "dft", "energy_above_hull_meV_per_atom": 123, "magnetic_order": "none"}, "notes_on_the_results": {"notes": ["The mean ε₁ first rises through zero at 2.10 eV, but with an ε₂ of 32 that is too damped to count as a plasmon. The lowest zero that is sharp, or has little loss, is the plasmon at 11.72 eV.", "Up to 8 eV, the mean ε₂ of the transitions between bands has a local peak of 14 at 5.6 eV. It is already over 1 at 0.3 eV, the lowest energy that is looked at, so no onset is given. A clear window, in which it stays under 1 just above the plasmon, is looked for only where the plasmon lies under 5 eV.", "Between 0.5 and 5 eV, a small sphere of it in water absorbs with its most prominent peak at 4.72 eV, where its cross-section for each volume is 49 μm² per μm³ and ε is −2.8 + 10i. The sphere's plasmon needs ε₁ near −3.5 and a small ε₂."]}, "run_times": {"this_property": ["r²SCAN single point with independent-particle optics (8 atoms, 500 k-points, 137 bands, k·p interpolation between the k-points): 33 s on 4 vCPUs (Intel Xeon)."]}}